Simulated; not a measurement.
{"material": "amorphous SiO₂/largely crystalline HfO₂ with an oxide layer of Rb", "family": "dipole layers between amorphous silica and largely crystalline hafnia", "design": {"dopant": "Rb", "codopant": null, "share": 50}, "added_cations_1e14_per_cm2": {"Rb": 7.26}, "method": "Learned potentials made this structure. NEP89 quenched the two films, and PET-MAD relaxed them, and then, with every mass set to 25 u, melted the middle of the stack at 5000 K, held it at 3200 K for 4.5 ps, cooled it to 1400 K in 9 ps and then to 100 K, and relaxed it. r²SCAN at 500 eV (PAW, Γ point, dipole correction) then relaxed it for up to 12 steps, towards 0.12 eV/Å. Atoms tagged 0 stayed where the potentials put them, and those tagged 2 moved as one body. The undoped stacks' and crystalline oxides' values were calculated beforehand in the DFT code, with the same PAW files. A threshold shift is the vacuum step of a blank, which is the same stack with a layer of HfO₂, less this stack's.", "check_against_measurements": "This method missed its check: for six elements, differences between mean shifts were 0.32 V off, where 0.25 was allowed and predicting no change gives 0.44. That supports a large change's direction, and not its size. The other quantities are unchecked. No measured shift was compared for Rb.", "limits": "There is no silicon channel, gate metal or fixed charge, and the layer was put at the interface by hand. The potentials have no explicit long-range electrostatics. PET-MAD's energies favour large dipoles more than r²SCAN's do, so it probably exaggerates differences between layers. The slab's free faces can set its gap. The melt's height is fixed by an assumed volume for each oxide, which the added thickness mostly repeats.", "note": "This is one small glass. Its step scatters from glass to glass by 0.6 to 1.2 V, depending on the layer, so only the mean of many is a prediction. A state's shares are as the DFT code divides it among the atoms, and another division would give other shares.", "zero_of_the_shifts": "The blank only adds HfO₂ to HfO₂, which should shift nothing, yet its vacuum step lies 0.26 ± 0.05 V from that of the stack with no layer, for an unknown cause. So the zero of these shifts is unsure by about that much, and those from the blank were mostly more negative than the measured ones.", "threshold_shift_of_all_cells_V": {"mean": -2.166, "standard_error": 0.126, "cells": 112, "mean_from_the_stack_with_no_layer": -1.906}, "r2SCAN": {"vacuum_step_hafnia_less_silica_eV": 0.875, "slab_gap_eV": 3.308, "highest_filled_state_shares": {"Si": 0.0, "O": 0.94, "Hf": 0.04, "Rb": 0.02}, "lowest_empty_state_shares": {"Si": 0.29, "O": 0.66, "Hf": 0.0, "Rb": 0.04}, "threshold_shift_V": -2.85, "largest_force_left_eV_per_angstrom": 0.098, "dopants": {"Rb": {"effective_coordination_number": 5.81, "oxygen_bond_angstrom": 2.977, "share_of_its_oxygens_on_Si": 0.65, "share_of_its_oxygens_on_Hf": 0.43}}, "Si_O_Si_bridges": 46, "oxygens_on_one_Si": 5, "O_O_bonds": 0}, "structure_from_the_learned_potentials": {"cell_angstrom": [10.5, 10.5, 30.0], "elements": "Si Si O O O Si O Si Si O O Si O O Si O O O O O O Si O O Si Si Si Si O O O Si O O O O Si O Si O O O O O Si O O O Si O O Si O Si O O Si O O O Si O Si O O O O O Si O Si O O O O Hf O Hf O Hf O O Hf O Hf Hf O O Hf O O O Hf O Hf O Hf O O O Hf O Hf O Hf Hf O Hf O O O O O O O O O O O O Hf O O O O Hf Hf O O Hf O O O Hf Hf Hf O Hf O O Hf O O O Rb O O Rb O Rb Rb O Rb Rb Rb Rb", "tags": "011011000100011110110110101111011001110111111100100100111010000011000100212111112222122221121212211111221112212111212121221212121222212221112211111111111111", "positions_angstrom": [[5.265, 9.789, 6.392], [7.526, 5.779, 9.395], [1.294, 6.16, 13.918], [4.364, 3.748, 6.797], [8.625, 5.368, 10.528], [10.135, 3.059, 12.851], [2.082, 4.79, 7.448], [4.171, 7.804, 8.406], [0.012, 1.104, 7.119], [3.42, 9.626, 12.152], [4.382, 6.175, 8.125], [0.307, 8.926, 6.128], [2.952, 1.602, 7.602], [10.444, 9.944, 14.601], [9.201, 8.34, 11.599], [6.33, 3.399, 13.453], [6.154, 5.534, 12.345], [5.263, 8.869, 7.77], [9.965, 3.208, 11.227], [9.086, 9.855, 12.182], [6.665, 4.502, 8.918], [3.784, 8.186, 11.522], [1.782, 2.927, 9.325], [0.81, 10.486, 6.231], [10.221, 0.077, 13.189], [8.231, 9.89, 6.364], [1.202, 6.578, 12.418], [6.473, 6.96, 11.722], [1.205, 3.261, 13.234], [9.605, 1.6, 13.275], [0.596, 0.721, 8.617], [5.443, 4.039, 12.132], [7.254, 5.367, 15.045], [3.448, 6.298, 5.756], [4.139, 8.991, 5.466], [7.882, 7.598, 12.224], [2.539, 0.43, 11.806], [6.336, 2.921, 11.113], [2.056, 1.378, 8.935], [2.674, 7.118, 11.921], [9.228, 8.339, 9.966], [0.994, 0.229, 12.148], [6.55, 6.877, 10.1], [3.918, 4.03, 12.821], [10.089, 4.666, 10.506], [3.176, 1.587, 12.733], [1.498, 8.148, 5.336], [10.365, 4.466, 8.924], [7.603, 3.993, 14.282], [6.758, 9.815, 5.706], [2.825, 8.132, 7.547], [5.664, 3.561, 9.769], [8.307, 6.558, 8.217], [2.994, 7.885, 5.939], [3.956, 8.198, 9.929], [2.733, 0.653, 10.195], [2.828, 3.024, 13.464], [8.932, 0.849, 6.756], [0.064, 7.756, 12.197], [9.318, 9.075, 5.438], [3.603, 5.219, 7.017], [0.397, 2.699, 7.009], [4.455, 2.186, 7.404], [5.073, 0.924, 6.567], [4.621, 4.445, 10.574], [0.73, 5.489, 11.267], [5.297, 2.321, 8.803], [10.45, 8.149, 7.546], [1.056, 3.74, 8.117], [5.25, 7.922, 12.194], [9.045, 8.014, 8.375], [8.076, 9.159, 7.797], [2.016, 5.496, 24.604], [2.57, 7.092, 20.227], [9.012, 5.496, 24.6], [3.86, 3.058, 16.945], [4.862, 1.316, 16.606], [3.679, 5.405, 20.315], [8.76, 1.43, 20.258], [7.198, 3.038, 20.112], [9.005, 2.686, 24.66], [2.011, 0.245, 24.61], [0.263, 1.537, 24.238], [0.267, 0.284, 22.654], [7.146, 4.278, 16.945], [9.019, 9.375, 23.14], [9.017, 0.247, 24.612], [0.262, 3.01, 22.852], [3.764, 6.786, 24.236], [7.205, 5.052, 19.007], [8.788, 6.95, 20.282], [5.514, 7.936, 24.663], [7.354, 10.319, 20.484], [5.51, 0.245, 24.596], [3.77, 8.714, 20.434], [7.272, 0.278, 22.654], [2.015, 4.123, 23.133], [8.622, 4.303, 20.924], [2.218, 4.222, 20.99], [1.621, 1.453, 20.186], [7.011, 6.095, 20.71], [5.623, 9.333, 21.073], [9.009, 4.121, 23.134], [7.25, 5.532, 22.654], [0.319, 7.943, 20.21], [1.904, 3.112, 19.219], [6.987, 2.596, 18.183], [5.507, 4.125, 23.137], [2.016, 2.688, 24.661], [0.169, 9.562, 19.077], [2.014, 7.938, 24.662], [3.129, 3.091, 15.018], [1.85, 9.332, 21.043], [6.085, 1.402, 20.398], [7.268, 8.256, 22.851], [1.944, 2.5, 17.296], [5.509, 5.494, 24.615], [9.139, 9.389, 21.084], [3.752, 0.276, 22.649], [8.874, 5.353, 17.183], [5.515, 9.367, 23.133], [5.507, 2.686, 24.661], [0.398, 6.642, 18.784], [3.765, 8.252, 22.843], [5.214, 6.938, 20.194], [3.759, 1.536, 24.23], [9.481, 5.281, 19.051], [3.761, 3.0, 22.835], [5.653, 4.338, 20.96], [7.263, 6.785, 24.238], [0.267, 8.256, 22.841], [0.268, 5.533, 22.649], [7.257, 3.006, 22.842], [0.055, 0.47, 20.556], [0.267, 6.789, 24.232], [2.016, 9.374, 23.135], [3.768, 5.529, 22.652], [5.26, 0.831, 18.493], [6.947, 10.065, 18.581], [4.06, 9.671, 18.749], [7.26, 1.539, 24.232], [9.019, 7.936, 24.664], [3.194, 4.699, 18.54], [7.804, 2.94, 15.525], [8.302, 1.138, 10.055], [0.016, 3.64, 18.884], [9.089, 4.115, 13.518], [4.19, 6.096, 14.588], [5.211, 4.558, 16.71], [1.972, 10.23, 16.794], [9.23, 1.147, 17.079], [4.003, 2.301, 18.89], [0.736, 4.545, 15.999], [5.92, 0.801, 14.096], [9.448, 7.293, 15.071], [6.032, 7.654, 17.562]]}, "structure_after_r2SCAN": {"cell_angstrom": [10.5, 10.5, 30.0], "elements": "Si Si O O O Si O Si Si O O Si O O Si O O O O O O Si O O Si Si Si Si O O O Si O O O O Si O Si O O O O O Si O O O Si O O Si O Si O O Si O O O Si O Si O O O O O Si O Si O O O O Hf O Hf O Hf O O Hf O Hf Hf O O Hf O O O Hf O Hf O Hf O O O Hf O Hf O Hf Hf O Hf O O O O O O O O O O O O Hf O O O O Hf Hf O O Hf O O O Hf Hf Hf O Hf O O Hf O O O Rb O O Rb O Rb Rb O Rb Rb Rb Rb", "tags": "011011000100011110110110101111011001110111111100100100111010000011000100212111112222122221121212211111221112212111212121221212121222212221112211111111111111", "positions_angstrom": [[5.265, 9.789, 6.392], [7.537, 5.769, 9.402], [1.236, 6.048, 13.941], [4.364, 3.748, 6.797], [8.637, 5.355, 10.528], [10.105, 2.994, 12.916], [2.082, 4.79, 7.448], [4.171, 7.804, 8.406], [0.012, 1.104, 7.119], [3.459, 9.594, 12.11], [4.382, 6.175, 8.125], [0.307, 8.926, 6.128], [2.952, 1.602, 7.602], [10.318, 9.808, 14.617], [9.174, 8.264, 11.609], [6.297, 3.254, 13.476], [6.157, 5.439, 12.39], [5.263, 8.869, 7.77], [9.945, 3.214, 11.288], [9.055, 9.777, 12.17], [6.665, 4.502, 8.918], [3.771, 8.125, 11.537], [1.787, 2.928, 9.317], [0.81, 10.486, 6.231], [10.179, -0.034, 13.21], [8.231, 9.89, 6.364], [1.179, 6.513, 12.454], [6.449, 6.865, 11.752], [1.174, 3.193, 13.306], [9.605, 1.502, 13.229], [0.596, 0.721, 8.617], [5.428, 3.948, 12.18], [7.115, 5.142, 15.189], [3.448, 6.298, 5.756], [4.139, 8.991, 5.466], [7.861, 7.51, 12.234], [2.508, 0.362, 11.828], [6.345, 2.899, 11.113], [2.056, 1.378, 8.935], [2.634, 7.101, 11.963], [9.218, 8.304, 9.97], [0.985, 0.061, 12.189], [6.535, 6.828, 10.125], [3.895, 3.91, 12.864], [10.098, 4.641, 10.522], [3.113, 1.503, 12.785], [1.498, 8.148, 5.336], [10.365, 4.466, 8.924], [7.52, 3.797, 14.416], [6.758, 9.815, 5.706], [2.825, 8.132, 7.547], [5.669, 3.557, 9.787], [8.307, 6.558, 8.217], [2.994, 7.885, 5.939], [3.944, 8.152, 9.934], [2.688, 0.653, 10.217], [2.796, 2.925, 13.559], [8.932, 0.849, 6.756], [0.019, 7.664, 12.217], [9.318, 9.075, 5.438], [3.603, 5.219, 7.017], [0.397, 2.699, 7.009], [4.455, 2.186, 7.404], [5.073, 0.924, 6.567], [4.608, 4.406, 10.608], [0.757, 5.456, 11.253], [5.297, 2.321, 8.803], [10.45, 8.149, 7.546], [1.056, 3.74, 8.117], [5.223, 7.823, 12.207], [9.045, 8.014, 8.375], [8.076, 9.159, 7.797], [1.729, 5.079, 24.854], [2.296, 6.677, 20.565], [8.724, 5.079, 24.851], [3.672, 2.788, 17.166], [4.61, 0.985, 16.824], [3.427, 4.999, 20.609], [8.476, 1.041, 20.49], [6.952, 2.656, 20.292], [8.718, 2.269, 24.91], [1.723, -0.172, 24.86], [-0.025, 1.12, 24.488], [-0.021, -0.133, 22.905], [6.965, 3.967, 17.124], [8.731, 8.958, 23.391], [8.729, -0.17, 24.862], [-0.025, 2.593, 23.102], [3.476, 6.368, 24.487], [6.957, 4.712, 19.212], [8.535, 6.548, 20.569], [5.226, 7.518, 24.914], [7.052, 9.955, 20.731], [5.222, -0.172, 24.847], [3.485, 8.306, 20.707], [6.984, -0.139, 22.904], [1.727, 3.706, 23.383], [8.329, 3.917, 21.152], [1.954, 3.757, 21.196], [1.213, 0.99, 19.999], [6.745, 5.684, 20.97], [5.333, 8.962, 21.315], [8.722, 3.704, 23.385], [6.962, 5.115, 22.904], [0.021, 7.531, 20.499], [1.616, 2.788, 19.37], [6.798, 2.285, 18.334], [5.219, 3.708, 23.387], [1.729, 2.271, 24.911], [-0.174, 9.114, 19.332], [1.726, 7.521, 24.913], [3.12, 2.929, 15.108], [1.552, 8.97, 21.282], [5.794, 1.047, 20.561], [6.981, 7.839, 23.102], [1.732, 2.396, 17.363], [5.222, 5.076, 24.865], [8.823, 9.008, 21.333], [3.464, -0.141, 22.899], [8.636, 5.09, 17.384], [5.227, 8.95, 23.384], [5.219, 2.269, 24.911], [0.161, 6.249, 19.068], [3.477, 7.835, 23.094], [4.947, 6.553, 20.478], [3.471, 1.119, 24.48], [9.208, 4.936, 19.27], [3.473, 2.583, 23.086], [5.39, 3.944, 21.19], [6.976, 6.368, 24.489], [-0.021, 7.839, 23.092], [-0.019, 5.116, 22.9], [6.969, 2.589, 23.092], [-0.226, 0.046, 20.791], [-0.021, 6.372, 24.482], [1.728, 8.957, 23.385], [3.481, 5.112, 22.903], [4.937, 0.416, 18.709], [6.656, 9.69, 18.814], [3.761, 9.26, 18.994], [6.972, 1.122, 24.483], [8.731, 7.519, 24.914], [3.039, 4.337, 18.792], [7.666, 2.696, 15.621], [8.277, 1.094, 10.206], [-0.276, 3.295, 19.048], [9.027, 3.964, 13.665], [4.175, 5.862, 14.755], [5.045, 4.291, 16.886], [1.631, 10.045, 17.259], [8.892, 0.76, 17.357], [3.684, 1.903, 19.064], [0.501, 4.359, 16.102], [5.642, 0.746, 14.336], [9.282, 7.091, 15.065], [5.771, 7.24, 17.863]]}, "run_times": ["melt and quench of 2 cells with the learned potential PET-MAD, 64 runs (156 atoms): 2,021 to 5,232 s each on 4 vCPUs (AMD EPYC, Intel Xeon).", "r²SCAN relaxation, 121 runs (156 atoms): 140 to 1,164 s each on 16 vCPUs (AMD EPYC, Intel Xeon).", "HSE06 single point, 4 runs (156 atoms): 389 to 1,005 s each on 16 vCPUs (AMD EPYC, Intel Xeon)."]}